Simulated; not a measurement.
{"formula": "AsPO5", "space_group": "P2_12_12_1", "property": "vacancy", "of": {"defect": "P vacancy", "charge": 0}, "method": {"name": "r²SCAN supercell, relaxed in a fixed cell", "program": "dft", "known_error": "In 25 pure metals the vacancy's energy was 0.3 eV from the measured one on average and up to 1.1 eV off, and five vacancies other than O's in compounds with a gap were 0.2 to 1.1 eV too low; no alloy or metallic compound was checked, and of magnetic compounds only two oxides, whose O vacancies were 0.3 and 0.9 eV too high."}, "notes": ["It is in a supercell of 112 atoms that repeats every 11.8 Å.", "In the compound the chemical potential of P is at most its element's, and wherever it is lower, the vacancy costs less by as much.", "Only the neutral defect was calculated, though in a crystal with a gap a charged one may cost less.", "The remaining notes are on the crystal's structure and ground state.", "The gap in r²SCAN is typically 20 to 30% too narrow, by our tests."], "caution": "Some of these results are doubtful; see the notes after them.", "values": {"formation_energy_with_its_atom_put_in_its_element_eV": 12.68, "the_same_with_no_atom_moved_eV": 15.28, "element_as": "black P (space group Cmce; measured enthalpies usually start from red P or else from white P, which lies higher)", "change_of_net_moment_muB": 1.0}, "structure": {"cell": {"a": 4.549, "b": 8.181, "c": 8.471}, "sites": [["As", "4a", 0.1229, 0.1501, 0.4017], ["P", "4a", 0.1121, 0.534, 0.7828], ["O", "4a", 0.0436, 0.5037, 0.9597], ["O", "4a", 0.0886, 0.82, 0.0394], ["O", "4a", 0.1571, 0.5964, 0.2465], ["O", "4a", 0.1636, 0.0206, 0.8216], ["O", "4a", 0.2136, 0.7117, 0.7521]], "relaxed_in": "r²SCAN", "starting_structure": "a measured one from the Crystallography Open Database"}, "ground_state": {"method": "r²SCAN", "program": "dft", "energy_above_hull_meV_per_atom": 0, "magnetic_order": "none"}, "notes_on_the_results": {"notes": ["Those differ slightly, which adds to the error of any difference between the runs, and can by itself fail a check.", "Relaxing moves the nearest atoms: 4 O by between 1.08 Å inwards and 0.27 Å outwards. That counts only the distance from the site, and the whole move is up to 1.59 Å. The distances that shorten by 0.4 Å or more, to under 3.6 Å, are 1 O–O from 2.40 to 1.40 Å, 1 O–O from 2.56 to 1.43 Å, 1 As–O from 3.90 to 2.85 Å, 1 As–O from 4.11 to 2.87 Å, 1 O–O from 3.38 to 2.75 Å, 1 O–O from 4.37 to 2.88 Å and 3 more, which may include new bonds.", "The crystal's gap in r²SCAN is 3.26 eV, and the vacancy leaves 3.0 electrons in it, about 0.6 eV above the valence band, and 1.0 empty states in it, about 2.5 eV above the valence band. Further filled levels lie up to about 0.2 eV above the valence band.", "A learned potential (PET-OMat) gave DFT its first guess. It also pushed the atoms around this vacancy to look for other minima, and the lowest that it reached in that way led DFT to a higher form. Ten further starting structures for DFT had a new bond or two between the vacancy's anions, or one anion moved into the empty site. One of the second kind gave the lowest form. Also relaxed: the same site from a pushed guess, 0.12 eV higher (its largest move is O's 1.07 Å, its shortest new contact is O–O at 1.29 Å and its highest filled level lies about 0.7 eV above the valence band); the same site from a starting structure with an anion in the empty site, 0.18 eV higher (its largest move is O's 1.54 Å, its shortest new contact is O–O at 1.41 Å and its highest filled level lies about 1.0 eV above the valence band); the same site from a starting structure with bonded anions, 0.26 eV higher (its largest move is O's 1.56 Å, its shortest new contact is O–O at 1.37 Å and its highest filled level lies about 0.9 eV above the valence band); the same site from a starting structure with bonded anions, 0.29 eV higher; the same site from a starting structure with an anion in the empty site, 0.51 eV higher; the same site from a starting structure with bonded anions, 0.65 eV higher; the same site from a starting structure with bonded anions, 0.91 eV higher.", "The remaining notes are on the crystal's structure and ground state.", "An estimate puts this formula's other structure higher. It rests on a stored DFT result in the DFT code's r²SCAN+rVV10, shifted by a fit to the scale of the DFT code's r²SCAN. Only the shift depends on a structure that a learned potential relaxed."]}, "run_times": {"this_property": ["The learned potential PET-OMat, relaxations of a supercell with a vacancy (111 atoms, 1 defect position): 3.2 min on 16 vCPUs (AMD EPYC).", "r²SCAN relaxation in a fixed cell, 25 runs (9 k-points): from 55 s (112 atoms, 6 steps) to 3.4 min (111 atoms, spin-polarised, 12 steps) on 16 vCPUs, summing to 50 min.", "r²SCAN single point, 27 runs (111 atoms, spin-polarised): from 39 s (9 k-points) to 2.2 min (16 k-points) on 16 vCPUs, summing to 32 min.", "r²SCAN single point, 2 runs (28 atoms): 15 s (36 k-points) and 28 s (64 k-points) on 4 vCPUs (AMD EPYC).", "r²SCAN single point (111 atoms, 9 k-points, spin-polarised): 4.0 min on 16 vCPUs (AMD EPYC).", "Together these used 24 vCPU-hours.", "Its runs, timed or not, include those on the perfect crystal, but not any shared ones behind its element's energy."]}}